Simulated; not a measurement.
{"material": "amorphous Sb₂₈Ge₁₉Te₃₂Se₂₁", "nominal_atomic_percent": {"Ge": 19.0, "Sb": 28.0, "Se": 21.0, "Te": 32.0}, "how_its_cells_were_made": "A learned potential (a NEP) cooled 6 melts of about 100 atoms (starting temperature 1200 K) at 0.7 K/ps, under 0.3 GPa, and another, PET-MAD, annealed them. VASP, in r²SCAN+rVV10 without spin, then relaxed each glass's atoms and volume at 0 K. The melts were cooled under a load, which was chosen to bring six trial glasses near their measured densities. So fast a quench leaves more disorder than a real glass has, and the composition may really crystallise or unmix.", "remarks": ["Some of these results are doubtful; see the notes after them."], "cells": 5, "density": {"method": "The volume that VASP's r²SCAN+rVV10 gave after the learned potential's quench.", "known_error": "It was about 4% under the measured density in 32 chalcogenide glasses and films.", "g_per_cm3": 5.51}, "thermal_conductivity": {"method": "Calculated by the harmonic theory of Allen and Feldman, in r²SCAN+rVV10 without spin, by our plane-wave PAW DFT code. That relaxed each cell's atoms again at its volume, to 0.003 eV/Å, and found its force constants by perturbation theory, at 300 eV and Γ. They were interpolated to 4×4×4 wavevectors, with the long-ranged forces of the Born charges. Those forces are left out in cells 2, 3 and 4, where the filled and empty levels at that k-point, which may be a defect's, lie within 0.5 eV, and the levels there are smeared by 0.05 eV. A mode's diffusivity sums its couplings to the others by the heat flux, and we gave that sum's delta function a Gaussian's standard deviation of 0.31 to 0.32 meV, which is four spacings of the lower half of the modes. The modes have Bose–Einstein statistics, and the structure is frozen at every temperature. Anharmonicity, the long free paths of sound waves, any electrons' heat and a film's interfaces are left out.", "known_error": "It usually reads low, and it failed its check on changes. For about 35 chalcogenide glasses and films at room temperature, it gave a median of about 0.75 of the measured value, and 0.6 to 1.15 for eight in ten. Most bulk selenides read about 0.7, as did Ge₂Sb₂Te₅, the best-measured film, while one laboratory's films and two Te-rich glasses mostly read high. It followed the changes among bulk Ge–Ga–Se glasses, but among like tellurides it did worse than assuming none. Other temperatures are unchecked, and many such glasses soften or crystallise below 600 K.", "numerical_tests": "In tests on about ten chalcogenide cells, another k-point moved the value at 300 K by up to 4%, and the recommended 500 eV by about 1% at most. Leaving out the Born charges' forces lowered it by 2 to 6%. VASP's force constants, with our own sum, gave 7% more in one cell. Twice the atoms moved GeSe₂'s by −1 ± 3%.", "cautions": ["Some of these results are doubtful; see the notes after them."], "at_300_k_w_per_m_k": 0.158, "its_standard_error_over_the_cells": 0.004, "by_cell_at_300_k_w_per_m_k": {"1": 0.155, "2": 0.151, "3": 0.156, "4": 0.155, "5": 0.174}, "thermal_diffusivity_at_300_k_mm2_per_s": 0.125, "by_temperature_w_per_m_k": {"100 K": 0.147, "150 K": 0.153, "200 K": 0.156, "250 K": 0.157, "300 K": 0.158, "400 K": 0.159, "500 K": 0.159, "600 K": 0.159}, "notes_on_the_results": {"cautions": ["In cells 3 and 4, some interpolated modes away from Γ are imaginary, and are left out."]}}, "minimum_thermal_conductivity": {"method": "Cahill and Pohl's formula, for comparison, with the speeds of sound from Voigt's averages of VASP's r²SCAN+rVV10 elastic constants. For those a learned potential proposed how the ions follow a strain.", "known_error": "It reads high. For about 35 chalcogenides, the value at 300 K was a median 1.3 times the measured one, and 1.1 to 2.1 for eight in ten. Such cells' Young's moduli average about 14% under the measured ones, so the speeds are probably a little low.", "longitudinal_and_transverse_speeds_km_per_s": [2.37, 1.3], "at_300_k_w_per_m_k": 0.27, "at_high_temperature_w_per_m_k": 0.28}, "thermodynamics": {"method": "Our harmonic sums over the same r²SCAN+rVV10 modes of our DFT code, at constant volume.", "known_error": "They weren't checked against measurements. They leave out anharmonicity, expansion, the glass transition and the configurational entropy.", "heat_capacity_j_per_g_k": {"100 K": 0.187, "150 K": 0.211, "200 K": 0.221, "250 K": 0.227, "300 K": 0.23, "400 K": 0.233, "500 K": 0.234, "600 K": 0.235}, "vibrational_entropy_at_300_k_j_per_k_and_mole_of_atoms": 46.4, "zero_point_energy_mev_per_atom": 20.5}, "vibrations": {"method": "Our sums over the same harmonic r²SCAN+rVV10 modes and Allen–Feldman diffusivities of our DFT code, with the cells pooled. A participation ratio is 1 where all atoms share a mode's energy equally.", "known_error": "They weren't checked against measurements. In four cells of various glasses, VASP's wavenumbers agreed within about 5 cm⁻¹ (root mean square). So small a cell describes the lowest band poorly, and overstates a localised mode's participation ratio.", "columns": ["per cent of the modes", "their mean diffusivity in mm²/s", "per cent of the conductivity at 300 K", "their mean participation ratio at Γ", "per cent of the infrared intensity at Γ, by the Born charges of cells 1 and 5"], "by_wavenumber_per_cm": {"0 to 20": [2.9, 0.514, 12.3, 0.33, 1.4], "20 to 40": [10.3, 0.291, 24.7, 0.47, 4.6], "40 to 60": [14.3, 0.199, 23.4, 0.48, 6.9], "60 to 80": [14.0, 0.147, 16.8, 0.47, 9.8], "80 to 100": [10.8, 0.104, 9.1, 0.37, 10.0], "100 to 120": [7.2, 0.065, 3.8, 0.24, 11.7], "120 to 140": [7.4, 0.05, 3.0, 0.22, 13.5], "140 to 160": [9.2, 0.047, 3.5, 0.22, 12.3], "160 to 180": [8.1, 0.033, 2.1, 0.17, 9.2], "180 to 200": [4.6, 0.021, 0.8, 0.09, 7.0], "200 to 220": [4.1, 0.01, 0.3, 0.06, 5.5], "220 to 240": [3.3, 0.008, 0.2, 0.06, 3.2], "240 to 260": [2.0, 0.004, 0.1, 0.05, 1.4], "260 to 280": [1.6, 0.002, 0.0, 0.04, 2.6], "280 to 300": [0.3, 0.003, 0.0, 0.04, 1.0], "300 to 320": [0.1, 0.0, 0.0, 0.02, 0.0]}}, "notes_on_the_results": {"remarks": ["1 of the 6 melts ended with crystallites or stacked layers, and is left out."]}, "run_times": ["r²SCAN+rVV10 relaxation, perturbation theory with a field and Allen–Feldman sums in our DFT code, 2 runs (100 atoms): 1,072 to 1,210 s each on 16 vCPUs (AMD EPYC).", "r²SCAN+rVV10 relaxation, perturbation theory and Allen–Feldman sums in our DFT code, 3 runs (100 atoms): 1,071 to 3,021 s each on 16 vCPUs (AMD EPYC)."]}